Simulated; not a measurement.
{"formula": "TlNiCl3", "space_group": "P6_3/mmc", "property": "orbital make-up of the electronic states", "method": {"name": "r²SCAN+U (U = 2.4 eV on Ni), with Löwdin's projections of the states", "program": "our DFT code", "known_error": "In our tests on eleven compounds of Cr to Ni, VASP's U, which acts on other orbitals than our DFT code's, gave the d states 1 to 9 points more of the valence edge, in one made the lowest empty state another band's, and moved the d states' centre up by up to 0.4 eV and the anion's p down by up to 0.6 in the five where those were compared, while another choice of orbitals often changes a share by 10 to 60% of itself."}, "notes": ["Our DFT code projects the states on free atoms' orbitals, made orthogonal by Löwdin's method, and our own script averages over energy, so counts and shares are approximate.", "A shell's centre is the mean energy of the middle 80% of its filled states, over all its element's atoms, and its marks are the means around their 10% and 90% points. Its count includes its share of the bonds, so a formally empty shell has one too.", "Energies are from the valence-band top, and states are counted down to −12 eV, or −17 for Tl 6s, Tl 6p and Cl 3p. A shell may have gaps between its marks, so its centre is a mean and needn't be a level. Weight in a distant band can pull a mark far out, and the centre too.", "The U lowers the filled states of the shell that it acts on and raises the empty ones, so these figures depend on its size.", "The shares of the highest filled and the lowest empty state are means over any states that are degenerate with them. Those within 0.3 eV can differ, since a flatter band nearby can outweigh that state.", "The rest of the states lies in shells that aren't named, such as most elements' outer s, or in no orbital, as between the atoms. Most metals' empty p shells aren't projected on, so their neighbours' counts and shares take in part of that weight.", "These states are calculated without spin–orbit coupling, which would split Tl 6p.", "The remaining notes are on the crystal's structure and ground state.", "In our tests on five chlorides and bromides, the gap in r²SCAN with a U was up to 1.5 eV too narrow.", "r²SCAN+U can choose the wrong magnetic order, or give one to a crystal that really has none."], "values": {"filled_shells": {"Tl 6s": {"electrons_per_atom": 2.0, "centre_eV": -2.87, "lower_mark_eV": -4.4, "upper_mark_eV": -0.5}, "Tl 6p": {"electrons_per_atom": 0.7, "centre_eV": null, "lower_mark_eV": null, "upper_mark_eV": -0.8}, "Ni 3d": {"electrons_per_atom": 8.3, "centre_eV": -2.95, "lower_mark_eV": -4.8, "upper_mark_eV": -1.1}, "Cl 3p": {"electrons_per_atom": 5.5, "centre_eV": -1.74, "lower_mark_eV": -4.1, "upper_mark_eV": -0.4}}, "shares_within_0.3_eV_of_the_valence_band_top_percent": {"Cl 3p": 80, "Ni 3d": 14, "Tl 6s": 4, "Tl 6p": 1, "the rest": 1}, "shares_within_0.3_eV_of_the_conduction_band_bottom_percent": {"Ni 3d": 79, "Cl 3p": 15, "Tl 6p": 4, "the rest": 3}, "shares_of_the_highest_filled_state_percent": {"Cl 3p": 84, "Ni 3d": 15}, "shares_of_the_lowest_empty_state_percent": {"Ni 3d": 78, "Cl 3p": 9, "Tl 6p": 9, "the rest": 4}}, "structure": {"cell": {"a": 6.886, "c": 5.883}, "sites": [["Tl", "2c", "1/3", "2/3", 0.25], ["Ni", "2a", 0, 0, 0], ["Cl", "6h", 0.84, 0.68, 0.25]], "relaxed_in": "r²SCAN+U (U = 2.4 eV on Ni)", "starting_structure": "a calculated one from the Materials Project"}, "ground_state": {"method": "r²SCAN+U", "program": "our DFT code", "energy_above_hull_meV_per_atom": 0, "magnetic_order": "antiferromagnetic"}, "notes_on_the_results": {"notes": ["Part of Tl 6p lies far down, among the s bands, which pull its lower mark down to −14.4 eV, and can pull its centre too, which comes out at −4.89 eV, so neither is given as a value."]}, "run_times": {"this_property": ["Our DFT code, r²SCAN+U single point with density of states (20 atoms, 60 k-points, 400-point k-mesh for the density of states, spin-polarised): 79 s on 16 vCPUs (Intel Xeon)."]}}